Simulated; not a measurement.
{"formula": "C12H22CaO14", "space_group": "C2", "property": "piezoelectric response", "method": {"name": "r²SCAN+rVV10, from the Berry phases and stresses of strained cells, the Born charges and the vibrations at Γ, at 0 K, with the response to a field in r²SCAN", "program": "dft", "known_error": "In our tests of r²SCAN on three crystals like wurtzite, d₃₃ was 2 to 20% from the measured one, and a soft crystal's coefficients, or those whose electrons' and atoms' parts largely cancel, can be much further off."}, "notes": ["The H nuclei's zero-point motion is left out, and can change the response greatly where a hydrogen bond is short or a group of atoms turns easily.", "The coefficients are the independent ones of one domain, in Voigt's notation, with x along a and y in the plane of a and b. e is for a held strain, and d for a free crystal. Both change sign in the inverted crystal.", "The remaining notes are on the crystal's structure and ground state.", "The gap in r²SCAN+rVV10 is typically 20 to 30% too narrow, by our tests."], "caution": "Some of these results are doubtful; see the notes after them.", "values": {"largest_longitudinal_e_C_per_m2": 0.16, "largest_longitudinal_d_pC_per_N": 6.5, "largest_shear_d_pC_per_N": null, "size_of_hydrostatic_d_pC_per_N": null, "largest_longitudinal_g_mV_m_per_N": 179, "largest_thickness_coupling_k2_percent": 1.6, "largest_shear_thickness_coupling_k2_percent": 2.6, "largest_clamped_film_e31f_C_per_m2": 0.12, "largest_harvesting_figure_GPa": 0.44, "e_C_per_m2": {"e14": -0.05, "e16": 0.01, "e21": -0.02, "e22": 0.13, "e23": 0.12, "e25": -0.06, "e34": 0.07, "e36": -0.05}, "d_pC_per_N": null, "elastic_constants_GPa": {"C11": 57.2, "C12": 7.6, "C13": 19.3, "C22": 58.3, "C23": 13.6, "C33": 44.1, "C44": 6.9, "C55": 7.2, "C66": 21.3, "C15": -4.5, "C25": -1.2, "C35": -4.9, "C46": 0.0}}, "structure": {"cell": {"a": 15.56, "b": 5.747, "c": 8.988, "beta": 100.54}, "sites": [["Ca", "2a", 0, 0.0054, 0], ["H", "4c", 0.0144, 0.8849, 0.3705], ["H", "4c", 0.0817, 0.5431, 0.0877], ["H", "4c", 0.12, 0.743, 0.8236], ["H", "4c", 0.1151, 0.5696, 0.3626], ["H", "4c", 0.1289, 0.1958, 0.2562], ["H", "4c", 0.1209, 0.9739, 0.4608], ["H", "4c", 0.1163, 0.0625, 0.6648], ["H", "4c", 0.1882, 0.4134, 0.6168], ["H", "4c", 0.2116, 0.9058, 0.1873], ["H", "4c", 0.2242, 0.5286, 0.0865], ["H", "4c", 0.2491, 0.3587, 0.389], ["C", "4c", 0.0801, 0.9279, 0.3529], ["C", "4c", 0.118, 0.7177, 0.2863], ["C", "4c", 0.1201, 0.3129, 0.8392], ["C", "4c", 0.1472, 0.0753, 0.7844], ["C", "4c", 0.2122, 0.7623, 0.2681], ["C", "4c", 0.2467, 0.051, 0.7941], ["O", "4c", 0.064, 0.6771, 0.1435], ["O", "4c", 0.0716, 0.1215, 0.252], ["O", "4c", 0.0956, 0.3185, 0.9651], ["O", "4c", 0.1156, 0.9, 0.8698], ["O", "4c", 0.1248, 0.4842, 0.7541], ["O", "4c", 0.2354, 0.3399, 0.2788], ["O", "4c", 0.2382, 0.3301, 0.5885]], "relaxed_in": "r²SCAN+rVV10", "starting_structure": "a measured one from the Crystallography Open Database"}, "ground_state": {"method": "r²SCAN+rVV10", "program": "dft", "energy_above_hull_meV_per_atom": 182, "magnetic_order": "none"}, "notes_on_the_results": {"notes": ["Strain coefficients, for a free crystal, as calculated but too unsure to count: d₁₄ = −6.9, d₁₆ = 0.4, d₂₁ = −2.0, d₂₂ = 1.8, d₂₃ = 2.1, d₂₅ = −8.3, d₃₄ = 9.5 and d₃₆ = −2.2 pC/N.", "The longitudinal e is largest in size along (x, y, z) = (−0.29, 0.74, 0.61), at +0.16 C/m². Of that, +0.03 comes from the electrons with the atoms held, and +0.13 from the atoms' shifts.", "A plate's most nearly longitudinal thickness vibration has a coupling k² of up to 1.6%, with the plate's normal along (x, y, z) = (−0.23, 0.68, 0.70). Along it, the static permittivity with the cell held is 4.0, and the stiffness against stretching is 41 GPa. A shear thickness vibration's k² is up to 2.6%, with the normal along (x, y, z) = (−0.29, 0.00, 0.96). Its motion is along (x, y, z) = (0.00, 1.00, 0.00), with an e of 0.09 C/m² in size and a stiffness at zero field of 8.1 GPa. The static permittivity along that normal is 3.9.", "In a film that its substrate holds in the plane, the transverse coefficient e₃₁,f, which is the charge on its faces for a stretch in the plane, is up to 0.12 C/m² in size, with the film's normal along (x, y, z) = (0.47, 0.85, 0.21). With that normal, e₃₁,f is +0.12 C/m² for a stretch along (x, y, z) = (−0.40, 0.00, 0.91), against −0.01 for one across that. Of the +0.12, +0.04 comes from the electrons with the atoms held, and +0.08 from the atoms' shifts, to which the vibration at 1342 cm⁻¹ (76% H and 19% C, by kinetic energy) gives +0.05. The harvesting figure e₃₁,f²/ε is up to 0.44 GPa, with the normal along (x, y, z) = (0.50, 0.84, 0.22), where the film's relative permittivity is 4.0.", "The strain coefficients d are too unsure to count one by one, since together they would change by more than a quarter with C₁₁, C₂₂, … C₆₆ each 1 GPa stiffer and the vibrations stiffer by their likely error. Most of that change comes from the vibrations, the lowest of which is at 68 cm⁻¹. So stiffened, the largest shear coefficient would be 8.2 pC/N. The largest longitudinal d is less sensitive, and is 6.5 pC/N in size, with the field along (x, y, z) = (−0.35, 0.61, 0.71). A plate's largest voltage coefficient g is less sensitive, and is 179 mV m/N in size, with the field along (x, y, z) = (−0.34, 0.60, 0.72). The hydrostatic coefficient is too unsure to count as a result, since a small error in the forces would change it by more than a quarter. The least principal strain coefficient for a field along the polar axis is too unsure to count as a result, since a small error in the forces would change it by more than a quarter.", "Those oversensitive figures came out as follows: the largest shear coefficient 11.4 pC/N, the hydrostatic coefficient 1.9 pC/N and the least principal strain coefficient −4.6 pC/N.", "The remaining notes are on the crystal's structure and ground state.", "Its volume ends 6% smaller than in the measured structure from which it began. The calculation leaves out thermal and zero-point expansion."]}, "run_times": {"this_property": ["r²SCAN+rVV10 finite-difference Γ-point phonons with their ground state (49 atoms, 30 k-points): 20 min on 16 vCPUs (Intel Xeon).", "r²SCAN DFPT permittivity and Born charges with their ground state (49 atoms, 30 k-points, further k-points of its own for the field's response): 50 s on 16 vCPUs (Intel Xeon).", "r²SCAN+rVV10 single point with Berry-phase polarisation, 9 runs (49 atoms, 75 k-points): 8 to 33 s each on 16 vCPUs, summing to 3.3 min.", "Together these used 6.3 vCPU-hours."]}}